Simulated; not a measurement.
{"formula": "Sr2LaWN4", "space_group": "Pmn2_1", "property": "relaxed structure and formation energy", "method": {"name": "r²SCAN", "program": "dft", "known_error": "On compounds other than oxides and halides in our tests, it missed measured formation enthalpies by 0.06 eV per atom and volumes by 1.6% on average. Its competing phases and elements may have used any of our builds. Put on one zero, their energies agreed within 0.13 meV per atom in nine of ten, but about one magnetic run in fifty ended in another state."}, "notes": ["A learned potential took the relaxation's first steps, and DFT finished it. No distortion of lower symmetry was looked for, except any that an order of spins or orbitals brings, so the crystal may be unstable against one.", "The values with spin–orbit coupling rest on a further run, with no atom moved and the spins started along c. All the others leave it out.", "In our tests the cohesive energies of 22 transition metals missed by 0.4 eV per atom on average, and a compound carries its elements' errors in proportion.", "A label such as N1 counts that element's sites, in the structure's order.", "Our list of phases has no other structure of this formula, so none was compared.", "Its gap is called direct or indirect in the zone of the magnetic cell, which is twice as large as the crystal's primitive cell and folds its bands.", "r²SCAN can choose the wrong magnetic order, or give one to a crystal that really has none."], "structure": {"cell": {"a": 7.833, "b": 7.106, "c": 5.618}, "sites": [["Sr", "4b", 0.2479, 0.1566, 0], ["La", "2a", 0, 0.6506, 0.0065], ["W", "2a", 0, 0.3415, 0.5364], ["N", "2a", 0, 0.3465, 0.8663], ["N", "2a", 0, 0.6006, 0.4498], ["N", "4b", 0.2029, 0.2151, 0.4532]], "relaxed_in": "r²SCAN", "before_relaxation": {"source": "a calculated one from the Alexandria database", "space_group": "Pmn2_1", "cell": {"a": 7.81, "b": 7.127, "c": 5.7}, "sites": [["Sr", "4b", 0.2489, 0.1569, 0], ["La", "2a", 0, 0.6473, 0.0072], ["W", "2a", 0, 0.3391, 0.5338], ["N", "2a", 0, 0.3447, 0.8629], ["N", "2a", 0, 0.5986, 0.4447], ["N", "4b", 0.2067, 0.2129, 0.4514]]}}, "values": {"formation_energy_eV_per_atom": -1.154, "energy_above_hull_meV_per_atom": 100, "cohesive_energy_eV_per_atom": 5.48, "band_gap_eV": 0.1, "gap_is_direct": false, "least_direct_gap_eV": 0.14, "density_g_per_cm3": 5.88, "volume_Å3_per_atom": 19.54, "magnetic_order": "antiferromagnetic", "kind_of_order_is_decided_in_this_method": true, "net_moment_μB_per_formula_unit": 0.0, "formation_energy_with_spin_orbit_eV_per_atom": -1.148, "band_gap_with_spin_orbit_eV": 0.1, "dimensions_of_bonding": 3, "is_polar": true, "nearest_neighbours_Å": {"W–N": 1.85, "La–N": 2.3, "Sr–N": 2.48}, "neighbours": {"Sr": "5 N (4 at 2.48 to 2.68 and 1 at 3.12 Å)", "La": "5 N (4 at 2.30 to 2.53 and 1 at 3.15 Å), 2 W at 3.44 and 3.70 Å and 4 Sr (2 at 3.67 and 2 at 3.72 Å) [distorted LaN₅ trigonal bipyramid]", "W": "4 N (1 at 1.85, 2 at 1.88 and 1 at 1.90 Å), 2 La at 3.44 and 3.70 Å and 2 Sr at 3.50 Å [WN₄ tetrahedron, angles 104 to 115°]", "N1": "1 W at 1.85 Å, 1 La at 2.30 Å and 2 Sr at 2.48 Å", "N2": "1 W at 1.90 Å, 2 La at 2.52 and 3.15 Å and 2 Sr at 2.64 Å", "N3": "1 W at 1.88 Å, 1 La at 2.53 Å and 3 Sr (1 at 2.60, 1 at 2.68 and 1 at 3.12 Å)"}, "shortest_distances_of_other_pairs_Å": {"Sr–Sr": 3.58}, "lowest_mixture_of_other_formulas": [{"formula": "Sr3WN4", "space_group": "C2/c", "share_of_atoms": 0.667, "formation_energy_eV_per_atom": -1.183, "structure_is_by_analogy": true}, {"formula": "La3WN5", "space_group": "P6_3mc", "share_of_atoms": 0.188, "formation_energy_eV_per_atom": -1.462, "structure_is_from": "our own calculations"}, {"formula": "LaN", "space_group": "I4mm", "share_of_atoms": 0.125, "formation_energy_eV_per_atom": -1.531, "structure_is_from": "our own calculations"}, {"formula": "W", "share_of_atoms": 0.021}], "energy_above_that_mixture_meV_per_atom": 100}, "notes_on_the_results": {"notes": ["The hull is built from a list of measured and predicted phases of these elements, in the same method. Most of those were relaxed by a learned potential and then loosely by DFT, which in a few left the potential's cell as it was. Unlike the crystal, the competing phases and elements weren't searched for opposed orders of spins that no one atom holds, which could lower some of them.", "Through its 5 N, Sr shares edges with 2 Sr, 2 La and 1 W, and corners with 4 Sr (Sr–N–Sr 97 to 158°), 2 La and 3 W. Through its 5 N, La shares edges with 4 Sr and 1 W, and corners with 4 Sr, 2 La (La–N–La 165°) and 3 W. Through its 4 N, W shares edges with 2 Sr and 1 La, and corners with 6 Sr and 3 La.", "The formation energy is relative to fcc Sr (ferromagnetic in r²SCAN, unlike the real metal; the moments lower that metal by about 8 meV per Sr atom), double hcp La, bcc W and N₂ molecules.", "The LaN in the mixture lies 12 meV per atom below a measured form, which is in space group Fm-3m (COD 1537959).", "Each spin is spread over several atoms or lies between them. The spin density's absolute value adds up to 0.89 μB per formula unit, and the moments within atomic spheres, without their signs, to 0.12. The state that counts as parallel spins has a net moment of 1.00 μB per formula unit.", "Spin–orbit coupling changes the gap by at most a third, and on average narrows the direct gaps by under a third of the least one, so the bands are taken not to be inverted by it."]}, "run_times": {"relaxation_and_ground_state": ["The learned potential PET-MAD, first guess at the structure, which DFT may not use (16 atoms): 12 s on 4 vCPUs (AMD EPYC).", "r²SCAN single point, 2 runs (16 atoms): 19 s (120 k-points, light settings) and 26 s (36 k-points, spin-polarised) on 4 vCPUs (AMD EPYC).", "r²SCAN single point, 10 runs: from 12 s (16 atoms, 120 k-points, spin-polarised, light settings) to 48 s (32 atoms, 64 k-points, spin-polarised, light settings) on 16 vCPUs (AMD EPYC), summing to 4.2 min.", "r²SCAN relaxation, 2 runs (16 atoms): 28 s (120 k-points, 8 steps) and 47 s (128 k-points, spin-polarised, 7 steps) on 16 vCPUs (AMD EPYC).", "r²SCAN single point, 24 runs (spin-polarised, light settings): from 19 s (16 atoms, 48 k-points) to 13 min (32 atoms, 3×3×3 k-mesh) on 4 vCPUs (Intel Xeon), summing to 32 min.", "r²SCAN single point, 6 runs (32 atoms, spin-polarised): from 2.3 min (336 k-points) to 8.1 min (150 k-points) on 16 vCPUs (Intel Xeon), summing to 26 min.", "r²SCAN single point, 3 runs (32 atoms, spin-polarised): from 26 min (150 k-points) to 56 min (192 k-points) on 4 vCPUs (Intel Xeon), summing to 1.8 h.", "r²SCAN single point with band energies, 4 runs (32 atoms, spin-polarised): from 39 s (24 k-points, bands at 14 k-points) to 7.1 min (175 k-points, bands at 93 k-points) on 16 vCPUs (Intel Xeon), summing to 14 min.", "r²SCAN+SOC single point with band energies, 2 runs (32 atoms, 24 k-points): 14 min (bands at 14 k-points) and 52 min (with a search for the band edges over many further k-points) on 16 vCPUs (Intel Xeon).", "Together these used 39 vCPU-hours."]}}